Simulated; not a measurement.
{"title": "Selective deposition: binding and first reactions of Mo(C₆H₆)₂ [bis(benzene)molybdenum] on methylated amorphous SiO₂ (a model of SiOCH), with 2.8 Si–CH₃ and 1.4 OH per nm²", "notation": "A star marks what is bound to the surface. ·H marks a molecule or ligand that has taken up a hydrogen. C₆H₆ is benzene.", "series": [{"series": "Selective deposition: Mo(C₆H₆)₂ [bis(benzene)molybdenum] on each surface", "what_changes": "the surface"}, {"series": "Selective deposition: each precursor on methylated amorphous SiO₂ (a model of SiOCH), with 2.8 Si–CH₃ and 1.4 OH per nm²", "what_changes": "the precursor"}], "method": {"slab": "The slab was cut from a glass that the learned potential PET-MAD-S 1.6 quenched from the melt, and that r²SCAN+rVV10 relaxed to zero stress. Its lower part is held, and the cut bonds there are capped with H or OH. That potential chose which silanols to condense, and CH₃ then took the place of four of the six OH that were left. One OH lies in the open, and the other is sheltered, on a Si that also bears a CH₃. r²SCAN+rVV10 relaxed that, and found none of a learned potential's annealed forms lower. For this record DFT relaxed all but the 34 held atoms of the slab's 109 (Si₂₉C₄H₂₀O₅₆), in a periodic cell of 12.05 by 12.04 Å at 91° (1.45 nm²) that is 32.5 Å high.", "dft": "Plane-wave PAW DFT, with a cutoff of 540 eV (around which the plane waves fade out), the Γ point alone, Gaussian smearing of 0.01 eV and a dipole correction. Each gas is one molecule in a box, at the same cutoff. Structures were converged on r²SCAN+rVV10's own forces, to 0.03 eV/Å unless a doubt says otherwise, by our optimiser, in which a learned potential only chooses the next point. Each energy is then a single point with a search for lower electronic states, magnetic ones included. The values in HSE06-D3(BJ), optB88-vdW, rev-vdW-DF2 and ωB97M-V are such single points on r²SCAN+rVV10's structures, and not those methods' own minima or saddles. ωB97M-V was run only where r²SCAN+rVV10 gives the slab a gap of over 1.2 eV in all the states concerned.", "search_for_poses": "Poses of the whole molecule were proposed by the learned potential PET-MAD-S 1.6.0 and another learned potential, from 240 starts and by brief heating. DFT relaxed 7 of the lowest. The bound state is the lowest that stayed whole, of those and of the reactions' own starts, and a lower one may exist.", "search_for_reactions": "The sorts of reaction were chosen by rule, from the molecule's groups and the face's sites. Each was searched with the potential PET-MAD (PET-MAD-S 1.6, learned from r²SCAN without spin), with D3(BJ) added, from many docked starts at a few sites of each kind and from the lowest poses, by climbing from half-made bonds and by driving them. A second search with a learned potential proposed further paths. DFT followed the likeliest paths of the likeliest sorts, going by their tops and by how firmly their products are held. A product is its own path's, where one was joined, and a lower one may lie at another site. A saddle has a negative curvature in DFT, and was followed down on both sides. No barrier was searched for between the gas, the bound state and a path's own start. A lower path, or another reaction altogether, may exist.", "warnings": "The optimiser's points go through the program's interface for dynamics, which can warn of a trajectory's energy whenever the search jumps to an unrelated structure. A real change of electronic state at a given structure shows against its single point, and is then listed as a doubt.", "states": "All of these are r²SCAN+rVV10's, unless a key names another method. An atom's number is its place in the cell, and a bonded neighbour is any atom within about 1.3 times the sum of the covalent radii, which at a saddle can be a mere contact. Energies count from the surface before the step, with any arriving gas far away. An imaginary wavenumber is from DFT's curvature along a direction that the optimiser's model gave, so its size is a lower limit. A slab's gap and edges are those of the whole thin slab at its k-points, surface states and underside included, so they aren't the material's own. Where a molecule has no bound empty level, its LUMO is a state of its box. The dipole is the whole cell's, and is positive where its positive end is on top. Lists of vibrations hold the other atoms still, and so can give a smaller imaginary one. Positions are those of the molecule and the atoms that hold it, with the vacuum along +z."}, "known_errors": ["This method's transition states missed our check against measurements: r²SCAN+rVV10 put 18 of 19, mostly of small molecules on silicon and metals, lower against the gas than experiments do, and was off by 0.38 eV on average (76% of their mean size, or 3.7 decades in a rate at 250 °C), and rev-vdW-DF2 by 0.30 eV (59%). A second check judged r²SCAN+rVV10's mean errors by pass marks that we fixed beforehand. Its measurements are mostly of small molecules, and its desorptions mostly of weakly bound ones, near 200 K. The 55 free-energy barriers to desorption from metals were 22% off, mostly too high, which passes, but is no better than guessing one value for all (rev-vdW-DF2 was 30% off, mostly too low, and misses). Without Au and Ag r²SCAN+rVV10's error is 32%, which would miss. The 31 on bare oxides and graphite were 18% off, which passes (rev-vdW-DF2 was 29% off, and misses). The 20 prefactors of desorption were 1.5 decades off, mostly too high, which only just passes, but is no better than guessing one value for all. The 16 free-energy barriers to a first reaction on metals were 26% off, mostly too low, which misses (rev-vdW-DF2 was 26% off, mostly too low, and misses). The 14 free-energy barriers to a layer's decomposition on metals were 51% off, mostly too high, which misses, and is no better than guessing one value for all (rev-vdW-DF2 was 50% off, and misses). The worst was four times too high, in a perfect layer that left its fragments no free site, and 3 more layers gave no value. The 10 chances that a precursor reacts at a collision were 4.2 decades off, too high in 8, which misses, and is no better than guessing one value for all (rev-vdW-DF2 was 4.0 decades off, too high in 8, and misses). About half of those references are our estimates from the dose that saturates a face, whereas the calculation is for its best site. The 12 chances that H₂ or CH₄ reacts at a collision with a metal were 1.6 decades off, too high in 12, which passes (rev-vdW-DF2 was 1.0 decades off, too high in 10, and passes). The 43 full layers' densities were 27% off, which misses. On metals the outcome was right for 42 of 43 molecules that react on heating, and 18 of 27 that leave whole, which misses. Another 5 of its slowest cases hadn't ended. No rate was checked for a precursor of Mo, Ru or Hf, on a native oxide, or for any precursor on a layer.", "In r²SCAN+rVV10, 39 bound states moved by 0.02 eV on average (1% of the binding), and by 0.2 eV at most. The tops of 34 fastest reactions moved by 0.11 eV (11% of the barrier): four were lower by 0.1 to 0.5 eV, and three were higher, the worst by 0.8 and 1.2 eV. Once a slower reaction's top fell by 0.5 eV, which made it the fastest. Both searches share their potentials and their rules for sites, so they can miss the same path.", "Outside the rates, energies are electronic ones, extrapolated to no smearing, with no zero-point, thermal or entropy terms and no spin–orbit coupling. They hold for this slab and coverage, and the slab's size wasn't varied for this case.", "The face is one ideal slab, without steps, defects or impurities other than any that its description names, and it carries one such molecule in each cell.", "These are calculated steps on ideal slabs, and no forecast of whether or where a film grows, even where the methods agree. A rule that we built on such steps called 22 of 50 published cases of selective deposition rightly (44%), where always saying “no selectivity” gets 25.", "The SiOCH slab may not be in its lowest form. "], "doubts": ["This is one patch of 1.5 nm² of one glass, whose sites differ from each other and from other patches'. It has strained small rings, and hollows about 5 Å deep. Its methyls are all on top, where a real low-k film also has them inside, and often pores.", "Some of these results are doubtful; see the notes after them."], "binding": {"value": {"quantity": "adsorption energy, which is negative where it binds. With its sign turned it's the barrier to desorption, if none lies in the way of adsorption", "eV": {"r²SCAN+rVV10": -0.76, "HSE06-D3(BJ)": -0.83, "optB88-vdW": -0.88, "rev-vdW-DF2": -0.67, "ωB97M-V": -0.82}, "agreement": "The slab's 5 methods with dispersion agree on the sign, and span 0.21 eV, or 28% of r²SCAN+rVV10's value."}, "relaxed_poses_above_the_lowest_in_r²SCAN+rVV10_eV": "0.00, 0.00, 0.01, 0.01, 0.01, 0.11, 1.11. These are the relaxations' own energies, before any search for a lower magnetic state.", "held_by": "no bond or hydrogen bond, going by distances", "shortest_distances_Å": {"its Mo to the face's H": 2.73}, "states": {"the surface alone": {"bonded_neighbours_Å": {"H107": "O106 0.96"}, "bader_charges_e": {"H107": 0.61}, "gap_eV": {"r²SCAN+rVV10": 6.29, "HSE06-D3(BJ)": 7.33}, "band_edges_from_the_vacuum_eV": {"r²SCAN+rVV10": {"highest_filled": -7.73, "lowest_empty": -1.43}, "HSE06-D3(BJ)": {"highest_filled": -8.57, "lowest_empty": -1.24}}, "dipole_e_Å": -0.13}, "the free molecule": {"bonded_neighbours_Å": {"Mo110": "12 C at 2.28 to 2.28", "C116": "H122 1.08, C111 1.42, C115 1.42, Mo110 2.28"}, "bader_charges_e": {"Mo110": 1.01, "C116": -0.11}, "homo_lumo_gap_eV": {"r²SCAN+rVV10": 1.88, "HSE06-D3(BJ)": 2.77}}, "the bound molecule": {"bonded_neighbours_Å": {"H107": "O106 0.98", "Mo110": "12 C at 2.27 to 2.31", "C116": "H122 1.09, C111 1.42, C115 1.42, Mo110 2.30"}, "bader_charges_e": {"H107": 0.6, "Mo110": 0.98, "C116": -0.13, "sum over the atoms from the gas": 0.06}, "gap_eV": {"r²SCAN+rVV10": 1.97, "HSE06-D3(BJ)": 2.84}, "dipole_e_Å": 0.15}}, "vibrations": {"method": "r²SCAN+rVV10, harmonic, with imaginary wavenumbers written as negative", "moving_atoms": "C12H12Mo", "zero_point_energy_less_the_reactants_eV": 0.04, "wavenumbers_per_cm": [3189, 3183, 3175, 3169, 3167, 3166, 3164, 3159, 3158, 3152, 3151, 3140, 1533, 1530, 1482, 1479, 1459, 1456, 1454, 1451, 1416, 1401, 1348, 1347, 1160, 1156, 1155, 1154, 1138, 1135, 1026, 1020, 1018, 1015, 1013, 1009, 984, 982, 946, 936, 931, 922, 889, 881, 870, 857, 848, 842, 801, 798, 642, 636, 634, 632, 608, 602, 464, 460, 431, 427, 371, 360, 358, 347, 345, 283, 143, 126, 80, 68, 60, 46, 36, 26, 18]}, "positions_Å": "O106 11.31 0.97 15.75; H107 11.39 0.33 16.49; Mo110 11.98 -1.13 18.72; C111 9.80 -0.80 19.32; C112 10.35 -1.81 20.14; C113 10.94 -2.96 19.56; C114 10.99 -3.10 18.15; C115 10.43 -2.10 17.32; C116 9.83 -0.96 17.91; H117 9.35 0.08 19.76; H118 10.34 -1.70 21.22; H119 11.39 -3.72 20.19; H120 11.47 -3.96 17.70; H121 10.45 -2.22 16.25; H122 9.37 -0.20 17.28; C123 13.69 -0.29 17.43; C124 13.16 0.78 18.19; C125 13.07 0.68 19.59; C126 13.53 -0.49 20.24; C127 14.07 -1.56 19.48; C128 14.15 -1.46 18.07; H129 13.76 -0.20 16.35; H130 12.81 1.68 17.69; H131 12.65 1.49 20.17; H132 13.46 -0.58 21.32; H133 14.42 -2.45 19.98; H134 14.55 -2.27 17.49"}, "reactions": [{"sort": "addition of the face's O–H to its C₆H₆ ligand and its Mo", "equation": "O–H* + Mo(C₆H₆)₂ → O–Mo(C₆H₆)(C₆H₆·H)*", "reacting_bonds": {"where_the_path's_search_began": "at an OH bonded to one Si, with that group's own hydrogen", "bonds_to_form": ["H107–C116", "Mo110–O106"], "bonds_to_break": ["O106–H107"], "bonds_free_to_break_or_stay": ["Mo110–C116"]}, "outcome": "Two saddles were found on the path.", "doubts": ["Some of these results are doubtful; see the notes after them."], "values": [{"quantity": "barrier, from the bound molecule to the highest saddle", "eV": {"r²SCAN+rVV10": 1.46, "HSE06-D3(BJ)": 1.63, "optB88-vdW": 1.36, "rev-vdW-DF2": 1.45, "ωB97M-V": 1.81}, "agreement": "The slab's 5 methods with dispersion span 0.45 eV, or 31% of r²SCAN+rVV10's value."}, {"quantity": "energy of the highest saddle, from the reactants apart", "eV": {"r²SCAN+rVV10": 0.71, "HSE06-D3(BJ)": 0.79, "optB88-vdW": 0.47, "rev-vdW-DF2": 0.78, "ωB97M-V": 0.99}, "agreement": "The slab's 5 methods with dispersion agree on the sign, and span 0.52 eV, or 73% of r²SCAN+rVV10's value."}, {"quantity": "reaction energy with all the products on the surface, from the reactants apart", "eV": {"r²SCAN+rVV10": -0.5, "HSE06-D3(BJ)": -0.4, "optB88-vdW": -0.75, "rev-vdW-DF2": -0.39, "ωB97M-V": -0.47}, "agreement": "The slab's 5 methods with dispersion agree on the sign, and span 0.36 eV, or 72% of r²SCAN+rVV10's value."}], "states": [{"state": "the path's start", "is": "a minimum", "energy_eV": -0.74, "lengths_Å": {"H107–C116": 2.66, "Mo110–O106": 3.78, "O106–H107": 0.97, "Mo110–C116": 2.29}, "bonded_neighbours_Å": {"O106": "H107 0.97, Si71 1.60", "H107": "O106 0.97", "Mo110": "12 C at 2.26 to 2.31", "C116": "H122 1.08, C111 1.42, C115 1.42, Mo110 2.29"}, "bader_charges_e": {"O106": -1.48, "H107": 0.61, "Mo110": 0.99, "C116": -0.12, "sum over the atoms from the gas": 0.05}, "gap_eV": {"r²SCAN+rVV10": 1.89, "HSE06-D3(BJ)": 2.67}, "dipole_e_Å": 0.01}, {"state": "saddle 1", "is": "a saddle", "energy_eV": 0.67, "lengths_Å": {"H107–C116": 1.96, "Mo110–O106": 2.81, "O106–H107": 0.98, "Mo110–C116": 2.98}, "angles_deg": {"O106–H107–C116": 165, "Mo110–C116–H107": 62, "H107–O106–Mo110": 72, "C116–Mo110–O106": 61}, "imaginary_wavenumber_per_cm": 50, "bonded_neighbours_Å": {"O106": "H107 0.98, Si71 1.62", "H107": "O106 0.98", "Mo110": "10 C at 2.19 to 2.42", "C116": "H122 1.09, C115 1.37, C111 1.44"}, "bader_charges_e": {"O106": -1.48, "H107": 0.59, "Mo110": 1.14, "C116": -0.1, "sum over the atoms from the gas": 0.07}, "gap_eV": {"r²SCAN+rVV10": 1.55, "HSE06-D3(BJ)": 2.38}, "dipole_e_Å": -0.09, "other_bonds_since_the_reactants": "Mo110–C115 parted"}, {"state": "intermediate 1", "is": "a minimum", "energy_eV": 0.56, "lengths_Å": {"H107–C116": 1.86, "Mo110–O106": 2.36, "O106–H107": 1.0, "Mo110–C116": 3.15}, "other_bonds_since_the_reactants": "Mo110–C115 parted"}, {"state": "saddle 2", "is": "a saddle", "energy_eV": 0.71, "lengths_Å": {"H107–C116": 1.46, "Mo110–O106": 2.2, "O106–H107": 1.17, "Mo110–C116": 3.17}, "angles_deg": {"O106–H107–C116": 158, "Mo110–C116–H107": 53, "H107–O106–Mo110": 95, "C116–Mo110–O106": 54}, "imaginary_wavenumber_per_cm": 881, "bonded_neighbours_Å": {"O106": "H107 1.17, Si71 1.62, Mo110 2.20", "H107": "O106 1.17", "Mo110": "9 C at 2.20 to 2.53, O106 2.20", "C116": "H122 1.08, C115 1.42, C111 1.45"}, "bader_charges_e": {"O106": -1.46, "H107": 0.46, "Mo110": 1.25, "C116": -0.15, "sum over the atoms from the gas": 0.19}, "gap_eV": {"r²SCAN+rVV10": 1.86, "HSE06-D3(BJ)": 2.7}, "dipole_e_Å": -0.05, "other_bonds_since_the_reactants": "Mo110–C111 and Mo110–C115 parted"}, {"state": "the path's end", "is": "a minimum", "energy_eV": -0.5, "lengths_Å": {"H107–C116": 1.09, "Mo110–O106": 2.09, "O106–H107": 2.55, "Mo110–C116": 2.96}, "bonded_neighbours_Å": {"O106": "Si71 1.56, Mo110 2.09", "H107": "C116 1.09", "Mo110": "O106 2.09, 11 C at 2.23 to 2.52", "C116": "H107 1.09, H122 1.10, C111 1.50, C115 1.50"}, "bader_charges_e": {"O106": -1.54, "H107": 0.02, "Mo110": 1.45, "C116": 0.1, "sum over the atoms from the gas": 0.74}, "gap_eV": {"r²SCAN+rVV10": 2.38, "HSE06-D3(BJ)": 3.17}, "dipole_e_Å": 0.45}], "vibrations_at_its_top": {"method": "r²SCAN+rVV10, harmonic, with imaginary wavenumbers written as negative", "moving_atoms": "C12H13MoO", "zero_point_energy_less_the_reactants_eV": -0.08, "wavenumbers_per_cm": [3230, 3208, 3187, 3180, 3169, 3161, 3159, 3150, 3143, 3139, 3135, 3133, 1591, 1515, 1484, 1480, 1469, 1464, 1460, 1443, 1423, 1404, 1377, 1346, 1341, 1192, 1162, 1157, 1150, 1138, 1134, 1086, 1029, 1028, 1017, 1011, 1005, 1000, 987, 983, 964, 947, 935, 927, 919, 877, 867, 845, 832, 814, 807, 802, 753, 685, 638, 630, 615, 600, 587, 553, 464, 446, 435, 403, 392, 388, 354, 332, 286, 216, 179, 170, 125, 96, 88, 74, 62, 55, 44, 29, -864]}, "positions_Å": {"saddle 2": "Si71 10.31 0.68 14.52; O106 10.98 0.78 15.99; H107 10.26 0.11 16.62; Mo110 12.67 0.62 17.39; C111 10.33 0.11 18.74; C112 11.55 -0.08 19.38; C113 12.49 -1.01 18.86; C114 12.06 -1.81 17.74; C115 10.75 -1.79 17.29; C116 9.85 -0.78 17.70; H117 9.68 0.91 19.08; H118 11.80 0.50 20.26; H119 13.34 -1.33 19.46; H120 12.74 -2.55 17.34; H121 10.44 -2.50 16.53; H122 8.78 -0.90 17.56; C123 14.39 1.16 16.05; C124 13.70 2.36 16.33; C125 13.31 2.71 17.65; C126 13.83 1.93 18.73; C127 14.68 0.83 18.47; C128 14.85 0.35 17.14; H129 14.62 0.88 15.04; H130 13.26 2.90 15.49; H131 12.73 3.59 17.85; H132 13.61 2.21 19.75; H133 15.02 0.22 19.30; H134 15.42 -0.55 16.95", "the path's end": "Si71 10.35 0.72 14.59; O106 11.10 0.93 15.94; H107 9.14 -0.48 16.78; Mo110 12.31 0.32 17.54; C111 10.14 0.10 18.57; C112 11.15 -0.18 19.47; C113 12.07 -1.23 19.18; C114 11.91 -1.97 17.97; C115 10.85 -1.70 17.13; C116 9.64 -0.95 17.62; H117 9.54 1.00 18.71; H118 11.33 0.45 20.33; H119 12.86 -1.48 19.87; H120 12.68 -2.67 17.67; H121 10.82 -2.18 16.16; H122 8.90 -1.63 18.08; C123 14.13 0.73 16.21; C124 13.52 1.98 16.46; C125 13.17 2.40 17.76; C126 13.58 1.58 18.86; C127 14.36 0.43 18.61; C128 14.52 -0.08 17.30; H129 14.31 0.41 15.19; H130 13.13 2.53 15.62; H131 12.65 3.33 17.93; H132 13.38 1.90 19.87; H133 14.66 -0.19 19.45; H134 15.04 -1.02 17.13"}, "notes_on_the_results": {"doubts": ["The relaxation of the arriving gas ran out of steps, with a largest force of 0.04 eV/Å."]}}, {"sort": "loss of its C₆H₆ to the gas", "equation": "Mo(C₆H₆)₂ → Mo(C₆H₆)* + C₆H₆", "outcome": "DFT's search first gave no path. All the structures that it had calculated, on any proposed path, were then linked to their near neighbours. The top that is given is the highest structure on the lowest such chain from the whole molecule to a product of this sort, perhaps at another site. That product lies at about +1.7 eV in r²SCAN+rVV10, but the products that are given are the first search's. Any doubts or notes on a saddle or a path are the first search's.", "doubts": ["Its top is the highest structure on the lowest way through all that DFT's search calculated, and may be no true saddle.", "Some of these results are doubtful; see the notes after them."], "values": [{"quantity": "barrier, from the bound molecule to the approximate top", "eV": {"r²SCAN+rVV10": 2.48, "HSE06-D3(BJ)": 2.36, "optB88-vdW": 2.25, "rev-vdW-DF2": 2.45}, "agreement": "The slab's 4 methods with dispersion span 0.23 eV, or 9% of r²SCAN+rVV10's value."}, {"quantity": "energy of the approximate top, from the reactants apart", "eV": {"r²SCAN+rVV10": 1.72, "HSE06-D3(BJ)": 1.52, "optB88-vdW": 1.36, "rev-vdW-DF2": 1.79}, "agreement": "The slab's 4 methods with dispersion agree on the sign, and span 0.43 eV, or 25% of r²SCAN+rVV10's value."}, {"quantity": "reaction energy with the by-product in the gas, from the reactants apart", "eV": {"r²SCAN+rVV10": 2.16, "HSE06-D3(BJ)": 2.03, "optB88-vdW": 1.97, "rev-vdW-DF2": 2.23, "ωB97M-V": 2.0}, "agreement": "The slab's 5 methods with dispersion agree on the sign, and span 0.26 eV, or 12% of r²SCAN+rVV10's value."}], "states": [{"state": "the approximate top", "lengths_Å": {"Mo110–O76": 2.38, "Mo110–C111": 5.08, "Mo110–C112": 5.14, "Mo110–C113": 4.38, "Mo110–C114": 3.37, "Mo110–C115": 3.29, "Mo110–C116": 4.24}, "bonded_neighbours_Å": {"O76": "Si67 1.61, Si69 1.65, Mo110 2.38", "Mo110": "C123 2.18, C128 2.18, C125 2.18, C124 2.19, C127 2.20, C126 2.20, O76 2.38, O73 2.40", "C111": "H117 1.09, C116 1.39, C112 1.40", "C112": "H118 1.08, C113 1.39, C111 1.40", "C113": "H119 1.08, C112 1.39, C114 1.40", "C114": "H120 1.08, C113 1.40, C115 1.40", "C115": "H121 1.09, C116 1.40, C114 1.40", "C116": "H122 1.08, C111 1.39, C115 1.40"}, "bader_charges_e": {"O76": -1.69, "Mo110": 0.96, "C111": -0.02, "C112": -0.01, "C113": -0.01, "C114": -0.04, "C115": -0.09, "C116": -0.01}, "gap_eV": {"r²SCAN+rVV10": 0.85, "HSE06-D3(BJ)": 1.61}, "dipole_e_Å": -0.83}, {"state": "the surface after the step", "is": "a minimum", "lengths_Å": {"Mo110–O106": 2.38}, "bonded_neighbours_Å": {"O106": "H107 0.96, Si71 1.65, Mo110 2.38", "Mo110": "C112 2.17, C115 2.17, C111 2.17, C116 2.19, C114 2.20, C113 2.20, O106 2.38"}, "bader_charges_e": {"O106": -1.45, "Mo110": 0.96}, "gap_eV": {"r²SCAN+rVV10": 1.31, "HSE06-D3(BJ)": 2.12}, "band_edges_from_the_vacuum_eV": {"r²SCAN+rVV10": {"highest_filled": -3.1, "lowest_empty": -1.79}, "HSE06-D3(BJ)": {"highest_filled": -3.68, "lowest_empty": -1.56}}, "dipole_e_Å": -0.38}], "notes_on_the_results": {"doubts": ["The relaxation of the arriving gas ran out of steps, with a largest force of 0.04 eV/Å."]}}], "rates": {"about": "Rates are by transition-state theory, from each named method's energies on r²SCAN+rVV10's structures, with a value for each temperature. The spread is the range of the methods' logarithms. rev-vdW-DF2 and optB88-vdW are close kin, so their agreement shows little. Gases are ideal, with their translation, rigid rotation, symmetry number and spin. Calculated vibrations are r²SCAN+rVV10's harmonic ones, of the whole molecule and of the surface's light atoms that it engages. A small imaginary one counts as real, and any under 50 cm⁻¹ is raised to that. Estimated vibrations come from a rule of ours, which turns a gas's rigid motions into soft vibrations and is fitted to calculated ones, so their prefactors are only typical ones. On 919 calculated states, most of them outside that fit, it misses the free energy's thermal part by 12% on average (about 13-fold in a rate at 280 °C), and by far more with bulky ligands, so it's shifted to match a like calculated state where there is one. Every site is taken to cover 0.2 nm², to match the calculated one, to ignore its neighbours and to trap each molecule that strikes it while it's empty. Desorption follows from that by detailed balance. “At once” marks a constant over kT/h, about 10¹³ s⁻¹, where this theory fails and no spread is given. A reaction's rate is how fast an unreacted site is converted for good, if that were its only reaction. A product can fall back until its by-product leaves, or until a further step uses it up, which is assumed to take a second. Only the time that a site spends unreacted is counted, so a rate can exceed that step's. The rate includes the wait for a molecule, so it can't exceed the collisions, and methods that all reach that limit may still differ on the barrier. Tunnelling, other conformers and a weakly bound molecule's free gliding are left out, so the spread isn't the whole error. These are single steps on an ideal face, and not rates of growth.", "celsius": [150, 250, 350, 450], "gas_pressure_Pa": 10, "log10_collisions_with_a_site_per_second": [4.2, 4.2, 4.1, 4.1], "the_whole_molecule": {"vibrations": "calculated", "entropy_of_adsorption_J_per_mol_K_at_250_C_and_1_bar": -166, "desorption": {"log10_prefactor_per_second_at_250_C": 16.6, "arrhenius_activation_energy_eV_at_250_C": {"r²SCAN+rVV10": 0.63, "rev-vdW-DF2": 0.54, "optB88-vdW": 0.76, "HSE06-D3(BJ)": 0.7, "ωB97M-V": 0.69}, "log10_rate_constant_per_second": {"r²SCAN+rVV10": [9.1, 10.6, 11.5, 12.2], "rev-vdW-DF2": [10.2, 11.4, 12.2, 12.8], "optB88-vdW": [7.6, 9.3, 10.5, 11.3], "HSE06-D3(BJ)": [8.2, 9.8, 10.9, 11.7], "ωB97M-V": [8.4, 10.0, 11.0, 11.8], "spread": [2.6, 2.1, 1.7, 1.5]}}, "log10_share_of_sites_taken_if_it_did_not_react": {"r²SCAN+rVV10": [-4.9, -6.4, -7.4, -8.1], "rev-vdW-DF2": [-6.0, -7.3, -8.1, -8.7], "optB88-vdW": [-3.4, -5.2, -6.4, -7.2], "HSE06-D3(BJ)": [-4.0, -5.7, -6.8, -7.6], "ωB97M-V": [-4.2, -5.8, -6.9, -7.7], "spread": [2.6, 2.1, 1.7, 1.5]}}, "reactions": [{"equation": "O–H* + Mo(C₆H₆)₂ → O–Mo(C₆H₆)(C₆H₆·H)*", "note": "By r²SCAN+rVV10 at 150 °C its product mostly falls back, so its rate rests on the assumed further step, and would be higher if that is quicker.", "vibrations": "calculated", "over_its_transition_state_from_the_bound_molecule": {"log10_prefactor_per_second_at_250_C": 12.1, "arrhenius_activation_energy_eV_at_250_C": {"r²SCAN+rVV10": 1.34, "rev-vdW-DF2": 1.32, "optB88-vdW": 1.23, "HSE06-D3(BJ)": 1.5, "ωB97M-V": 1.68}, "log10_rate_constant_per_second": {"r²SCAN+rVV10": [-3.8, -0.8, 1.3, 2.8], "rev-vdW-DF2": [-3.6, -0.6, 1.4, 2.9], "optB88-vdW": [-2.5, 0.3, 2.2, 3.6], "HSE06-D3(BJ)": [-5.7, -2.3, 0.0, 1.7], "ωB97M-V": [-7.9, -4.1, -1.5, 0.4], "spread": [5.4, 4.4, 3.7, 3.2]}}, "log10_reverse_rate_constant_per_second": {"r²SCAN+rVV10": [0.5, 2.9, 4.5, 5.7], "rev-vdW-DF2": [0.8, 3.2, 4.8, 5.9], "optB88-vdW": [0.3, 2.8, 4.4, 5.6], "HSE06-D3(BJ)": [0.6, 3.0, 4.6, 5.8], "ωB97M-V": [-2.6, 0.4, 2.4, 3.9], "spread": [3.4, 2.8, 2.4, 2.0]}, "log10_rate_of_first_reaching_its_product_per_site_per_second": {"r²SCAN+rVV10": [-8.7, -7.2, -6.1, -5.3], "rev-vdW-DF2": [-9.6, -7.9, -6.7, -5.8], "optB88-vdW": [-5.9, -4.9, -4.2, -3.6], "HSE06-D3(BJ)": [-9.7, -8.0, -6.8, -5.9], "ωB97M-V": [-12.1, -9.9, -8.4, -7.3], "spread": [6.2, 5.0, 4.2, 3.7]}, "log10_rate_per_site_per_second_if_it_were_the_only_reaction": {"r²SCAN+rVV10": [-9.3, -10.1, -10.6, -11.0], "rev-vdW-DF2": [-10.5, -11.0, -11.5, -11.8], "optB88-vdW": [-6.4, -7.6, -8.6, -9.3], "HSE06-D3(BJ)": [-10.4, -11.0, -11.4, -11.7], "ωB97M-V": [-12.1, -10.4, -10.8, -11.2], "spread": [5.7, 3.4, 2.9, 2.5]}}, {"equation": "Mo(C₆H₆)₂ → Mo(C₆H₆)* + C₆H₆", "note": "An approximate top stands in for its transition state, so its rate is rough.", "vibrations": "calculated and estimated", "over_its_transition_state_from_the_bound_molecule": {"log10_prefactor_per_second_at_250_C": 14.3, "log10_rate_constant_per_second": {"r²SCAN+rVV10": [-15.0, -9.4, -5.6, -2.8], "rev-vdW-DF2": [-14.7, -9.2, -5.4, -2.7], "optB88-vdW": [-12.3, -7.2, -3.8, -1.3], "HSE06-D3(BJ)": [-13.6, -8.2, -4.6, -2.0], "spread": [2.7, 2.2, 1.8, 1.5]}}, "log10_rate_per_site_per_second_if_it_were_the_only_reaction": {"r²SCAN+rVV10": [-22.4, -17.6, -14.3, -11.9], "rev-vdW-DF2": [-23.3, -18.3, -14.9, -12.4], "optB88-vdW": [-20.1, -15.7, -12.7, -10.5], "HSE06-D3(BJ)": [-20.8, -16.3, -13.2, -11.0], "spread": [3.2, 2.6, 2.2, 1.9]}}]}, "notes_on_the_results": {"doubts": ["The relaxation of the free molecule ran out of steps, with a largest force of 0.04 eV/Å."]}, "run_times": ["placing of the adsorbate's starts, by geometry alone: 7 s on 4 vCPUs (Intel Xeon).", "relaxations with a learned potential, and not DFT, 2 runs (134 atoms): 3 to 41 s each on one shared H100.", "anneals by molecular dynamics, and relaxations with a learned potential, and not DFT, 3 runs (122 to 134 atoms): 26 to 76 s each on one shared H100.", "search for poses with the learned potential PET-MAD-S 1.6.0 and D3 (134 atoms): 1,242 s on 16 vCPUs (AMD EPYC).", "r²SCAN+rVV10 relaxation, with the learned potential PET-MAD choosing the steps, 13 runs (109 to 134 atoms): 42 to 358 s each on 16 vCPUs (AMD EPYC, Intel Xeon).", "r²SCAN+rVV10 single point, with a search for lower electronic states, 14 runs (109 to 134 atoms): 48 to 423 s each on 16 vCPUs (AMD EPYC, Intel Xeon).", "r²SCAN+rVV10 relaxation of a molecule in the DFT code, with the learned potential PET-MAD choosing the steps, 3 runs (12 to 25 atoms): 49 to 354 s each on 8 vCPUs (AMD EPYC, Intel Xeon).", "r²SCAN+rVV10 single point of a molecule in the DFT code, with a search for lower electronic states, 2 runs (12 to 25 atoms): 70 to 93 s each on 8 vCPUs (AMD EPYC, Intel Xeon).", "search for the step's paths with the learned potential PET-MAD and D3(BJ), 2 runs (134 atoms): 4,383 to 5,245 s each on 32 vCPUs (AMD EPYC).", "first guesses at the step's saddles with the learned potential PET-MAD and D3(BJ), 2 runs (134 atoms): 454 to 638 s each on 16 vCPUs (AMD EPYC).", "searches for saddles and their ends with a learned potential, and not DFT, 6 runs (134 atoms): 8 to 581 s each on one shared H100.", "turning groups about their bonds, with no energies, 2 runs: 2 to 6 s each on 4 vCPUs (Intel Xeon).", "checks of the proposed structures with the learned potential PET-MAD and D3(BJ), 2 runs (134 atoms): 757 to 806 s each on 8 vCPUs (AMD EPYC).", "r²SCAN+rVV10 search for saddles and their ends in the DFT code, with the learned potential PET-MAD choosing the steps, 2 runs (134 atoms): 3,703 to 4,780 s each on 32 vCPUs (AMD EPYC, Intel Xeon).", "search for the lowest product with the learned potential PET-MAD and D3(BJ) (134 atoms): 527 s on 16 vCPUs (Intel Xeon).", "r²SCAN+rVV10 search near a path's top in the DFT code, with the learned potential PET-MAD choosing the steps (134 atoms): 739 s on 16 vCPUs (AMD EPYC).", "rev-vdW-DF2 single point, with a search for lower electronic states, 5 runs (109 to 134 atoms): 34 to 104 s each on 16 vCPUs (AMD EPYC, Intel Xeon).", "optB88-vdW single point, with a search for lower electronic states, 5 runs (109 to 134 atoms): 43 to 281 s each on 16 vCPUs (AMD EPYC, Intel Xeon).", "HSE06-D3(BJ) single point, with a search for lower electronic states, 4 runs (122 to 134 atoms): 226 to 712 s each on 16 vCPUs (AMD EPYC, Intel Xeon).", "ωB97M-V single point, with a search for lower electronic states, 3 runs (122 to 134 atoms): 677 to 2,911 s each on 16 vCPUs (AMD EPYC, Intel Xeon).", "rev-vdW-DF2 single point of a molecule in the DFT code, with a search for lower electronic states, 2 runs (12 to 25 atoms): 34 to 57 s each on 8 vCPUs (Intel Xeon).", "optB88-vdW single point of a molecule in the DFT code, with a search for lower electronic states, 2 runs (12 to 25 atoms): 50 to 63 s each on 8 vCPUs (AMD EPYC, Intel Xeon).", "HSE06-D3(BJ) single point of a molecule in the DFT code, with a search for lower electronic states (25 atoms): 10 s on one H200.", "ωB97M-V single point of a molecule in the DFT code, with a search for lower electronic states (25 atoms): 18 s on one H200.", "HSE06-D3(BJ) single point of a molecule in the DFT code, with a search for lower electronic states (12 atoms): 113 s on 8 vCPUs (Intel Xeon).", "ωB97M-V single point of a molecule in the DFT code, with a search for lower electronic states (12 atoms): 215 s on 8 vCPUs (Intel Xeon).", "HSE06-D3(BJ) single point, with a search for lower electronic states (109 atoms): 16 s on one H200.", "ωB97M-V single point, with a search for lower electronic states (109 atoms): 32 s on one H200.", "rev-vdW-DF2 single points on 4 structures in the DFT code, with a search for lower electronic states (134 atoms): 179 s on 16 vCPUs (AMD EPYC).", "optB88-vdW single points on 4 structures in the DFT code, with a search for lower electronic states (134 atoms): 233 s on 16 vCPUs (AMD EPYC).", "HSE06-D3(BJ) single points on 4 structures in the DFT code, with a search for lower electronic states (134 atoms): 1,011 s on 16 vCPUs (AMD EPYC).", "ωB97M-V single points on 4 structures in the DFT code, with a search for lower electronic states (134 atoms): 3,598 s on 16 vCPUs (AMD EPYC).", "r²SCAN+rVV10 force constants by finite differences in the DFT code, 18 runs (109 to 134 atoms): 140 to 1,454 s each on 16 vCPUs (AMD EPYC, Intel Xeon).", "r²SCAN+rVV10 force constants by finite differences in the DFT code (25 atoms): 1,203 s on 8 vCPUs (AMD EPYC)."]}